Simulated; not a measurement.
{"formula": "CoZrF6", "space_group": "R-3m", "property": "refractive index and optical absorption", "method": {"name": "r²SCAN+U by independent particles, moved to HSE06's gap, without excitons, local fields, phonons or spin–orbit coupling", "program": "dft", "known_error": "We have no test on magnets, and in our tests on 54 other crystals with direct gaps over 1.2 eV, it missed the refractive index measured below the gap by 3% on average."}, "notes": ["In a magnet one shift for all transitions is crude, and those within an ion's own shell, which colour many such crystals, are missing.", "The onsets share the error of HSE06's gap. In our tests on 44 magnetic insulators of 3d metals, HSE06 missed the measured gap, mostly an edge of absorption, by 0.7 eV on average, and was usually too wide.", "The remaining notes are on the crystal's structure and ground state.", "In our tests on five chlorides and bromides, the gap in r²SCAN with a U was up to 1.5 eV too narrow. We have tested no fluoride, whose gap may be several eV too narrow.", "r²SCAN+U can choose the wrong magnetic order, or give one to a crystal that really has none.", "With a U, an order of the d orbitals can distort a crystal far more than it really does."], "caution": "Some of these results are doubtful; see the notes after them.", "values": {"refractive_index_at_long_wavelengths": 1.45, "electronic_permittivity": 2.11, "refractive_index_at_589_nm": 1.46, "refractive_index_at_589_nm_by_polarisation": {"across c": 1.47, "along c": 1.46}, "birefringence_at_long_wavelengths": 0.004, "birefringence_at_589_nm": 0.004, "abbe_number": 60, "onset_of_direct_absorption_at_1_per_μm_eV": 5.17, "onset_above_band_gap_eV": 0.13, "onset_of_direct_absorption_at_10_per_μm_eV": 6.19, "direct_absorption_at_589_nm_per_μm": 0, "efficiency_of_an_ideal_solar_cell_0.5_μm_thick_by_direct_absorption_percent": 0.0}, "structure": {"cell": {"a": 5.749, "c": 13.852}, "sites": [["Co", "3a", 0, 0, 0], ["Zr", "3b", 0, 0, 0.5], ["F", "18h", 0.165, 0.835, 0.5838]], "relaxed_in": "r²SCAN+U (U = 2.3 eV on Co)", "starting_structure": "a measured one from the Crystallography Open Database"}, "ground_state": {"method": "r²SCAN+U", "program": "dft", "energy_above_hull_meV_per_atom": 23, "magnetic_order": "antiferromagnetic"}, "notes_on_the_results": {"notes": ["Every transition is moved up by 1.07 eV, which makes the least direct gap 5.12 eV, as in HSE06. The band gap in HSE06 is 5.03 eV, and without phonons nothing is absorbed between the two.", "The transition across r²SCAN+U's least direct gap is forbidden or nearly so: its Kane energy 2|p|²/m is under 0.01 eV. No transition at that point up to 3.0 eV higher has a mean Kane energy of 1 eV.", "Some polarisation reaches 1 per μm at 5.14 eV, but from 5.23 to 6.11 eV none does, and only at 6.17 eV do they all. By axis, it is first reached at 5.17 eV across c and 5.16 eV along c. In between, the strongest absorption falls back to 0.00 per μm, at 5.37 eV.", "Up to 12 eV, the mean ε₂, smoothed, has 5 peaks, of which the lowest in energy and the most prominent are 0.91 at 6.3 eV, 0.73 at 7.8 eV, 4.4 at 9.5 eV and 2.3 at 11.1 eV.", "A weaker band lies below the main absorption, and the onset at 1 per μm may be either's.", "The remaining notes are on the crystal's structure and ground state.", "The crystal's relaxation began in space group Fm-3m with 8 atoms in the primitive cell, and didn't keep that symmetry."]}, "run_times": {"this_property": ["HSE06 single point with band energies (16 atoms, 24 k-points, bands at 2 k-points, spin-polarised): 54 s on 16 vCPUs (AMD EPYC).", "r²SCAN+U single point with independent-particle optics, 2 runs (16 atoms, 200 k-points, spin-polarised): 43 s (1 k-point for the optics, 50 empty bands) and 12 min (74 empty bands) on 16 vCPUs.", "Together these used 3.6 vCPU-hours."]}}